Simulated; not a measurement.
{"formula": "Cu", "space_group": "Fm-3m", "property": "sound speeds, the Debye temperature, and rough estimates of the thermal conductivity", "method": {"name": "Christoffel's equation for sound, starting from the crystal as relaxed in r²SCAN+D4", "program": "dft", "run_in": "r²SCAN+D4", "by_quantity": ["Debye temperature, longitudinal speed of sound, transverse speed of sound: r²SCAN+D4, from the elastic constants"], "in_general": "The elastic constants, from strained cells in the ground state's own method, give the speeds and the Debye temperature. Cahill's model gives the conductivity of a glass, and Slack's formula a rough one for the crystal, with no scattering calculated and the anharmonicity guessed from Poisson's ratio. In our test on 51 measured crystals, with r²SCAN's elastic constants, Slack's was typically off by a factor of 2.6, either way. The ground state's own program gives the stresses. Our own scripts fit the elastic constants to them, and apply the published formulas."}, "values": {"longitudinal_sound_speed_of_a_polycrystal_in_km/s": 5.2, "shear_sound_speed_of_a_polycrystal_in_km/s": 2.54, "Debye_mean_of_the_sound_speeds_in_km/s": 2.8, "highest_sound_speed_in_any_direction_in_km/s": 5.67, "lowest_sound_speed_in_any_direction_in_km/s": 1.79, "acoustic_impedance_of_a_polycrystal_in_MRayl": 48.6, "Debye_temperature_from_the_elastic_constants_in_K": 372, "least_lattice_thermal_conductivity_at_300_K_by_Cahill's_model_in_W/(m_K)": 1.0, "lattice_thermal_conductivity_at_300_K_by_Slack's_formula_in_W/(m_K)": null}, "structure": {"cell": {"a": 3.56}, "sites": [["Cu", "4a", 0, 0, 0]], "relaxed_in": "r²SCAN+D4", "starting_structure": "a measured one from the Crystallography Open Database"}, "notes_on_the_results": {"notes": ["Sound, from the elastic constants by the DFT code's r²SCAN+D4: in a polycrystal 5.20 km/s lengthwise and 2.54 in shear, from a bulk modulus of 172 GPa, a shear modulus of 60.6 GPa and a density of 9.35 g/cm³. Its acoustic impedance is 48.6 MRayl.", "The three waves' speeds in km/s are 4.76, 3.22 and 3.22 along a. Over all directions they range from 1.79 to 5.67.", "Debye temperature: 372 K, from a mean speed of 2.80 km/s, which is over the single crystal's directions and weights the slowest waves most.", "Cahill's model gives 1.00 W/(m K) at 300 K for the conductivity that its lattice would have as a glass, which is roughly the least that it could have.", "In r²SCAN+D4 it is a metal, whose electrons carry and scatter heat, so Slack's estimate is left out.", "A scan of these strained cells with the program dftd4 found no sharp step in D4."]}, "run_times": {"this_calculation": ["r²SCAN+D4 relaxation in a fixed cell for the elastic constants, 2 runs (1 atom, 32×32×32 k-mesh, 1 step): 6 to 12 s each on 16 vCPUs (AMD EPYC).", "r²SCAN+D4 relaxation in a fixed cell for the elastic constants (1 atom, 32×32×32 k-mesh, 1 step): 3 s on 4 vCPUs (AMD EPYC).", "dftd4, D4 dispersion coefficients under strain (1 atom): 1 s on 4 vCPUs (Intel Xeon).", "Together these used 5.1 vCPU-minutes."]}}